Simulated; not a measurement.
{"title": "Selective deposition: SiH₃(NiPr₂) [(diisopropylamino)silane] on a layer of the inhibitor SiMe₃(NMe₂) [(dimethylamino)trimethylsilane] on bare Mo(110)", "layer": {"each_molecule_binds_by": "SiMe₃(NMe₂) → SiC₅H₁₄N* + ½ H₂", "molecules_in_the_full_cell": 3, "molecules_per_nm2": 2.0, "note": "The layer is taken as given here, whether or not it would form and last at a process's temperature."}, "notation": "A star marks what is bound to the surface, and an inhibitor's group is written as its formula in square brackets.", "series": [{"series": "Selective deposition: SiH₃(NiPr₂) [(diisopropylamino)silane] on a layer of SiMe₃(NMe₂) [(dimethylamino)trimethylsilane] on each surface", "what_changes": "the surface"}, {"series": "Selective deposition: each precursor on a layer of SiMe₃(NMe₂) [(dimethylamino)trimethylsilane] on bare Mo(110)", "what_changes": "the precursor"}, {"series": "Selective deposition: SiH₃(NiPr₂) [(diisopropylamino)silane] on a layer of each inhibitor on bare Mo(110)", "what_changes": "the inhibitor"}], "method": {"slab": "The slab was cut from the bulk crystal, with 4 atomic layers. The lowest 2 are held at the bulk's places. Its pattern was then repeated in a wider cell. Learned potentials proposed the layer's packing. For this record DFT relaxed all but the 44 held atoms of the slab's 151 (Mo₈₈Si₃C₁₅H₄₂N₃), in a periodic cell of 12.96 by 13.34 Å at 117° (1.54 nm²) that is 27.5 Å high. Those atoms and that height are the full layer's.", "dft": "Plane-wave PAW DFT, with a cutoff of 510 eV (around which the plane waves fade out), a 2×2 mesh of k-points shifted from Γ by 0.5 and 0.5 of a step, Gaussian smearing of 0.2 eV and a dipole correction. Each gas is one molecule in a box, at the same cutoff. Structures were converged on r²SCAN+rVV10's own forces, to 0.05 eV/Å, or at worst 0.1, unless a doubt says otherwise, by our optimiser, in which a learned potential only chooses the next point. Each energy is then a single point with a search for lower electronic states, magnetic ones included. The values in optB88-vdW and rev-vdW-DF2 are such single points on r²SCAN+rVV10's structures, and not those methods' own minima or saddles.", "search": "The structures were proposed by the potential PET-MAD (PET-MAD-S 1.6, learned from r²SCAN without spin), with D3(BJ) added. For binding, the whole precursor was dropped on the layer from up to 32 starts, and the lowest were briefly annealed with the layer. A reaction's own start counts as bound too, unless the potential's way in to it has a hump that would hinder it. A lower start behind such a hump is noted, or listed as a reaction if it binds by over 1.8 eV. Each search's energies count from the lowest, in DFT, of a few forms of the layer alone, among them any lower one that it had itself made. These reactions were searched, unless a note says otherwise: the sort that is fastest on the clean face and up to two others, at the roomiest places that the layer leaves, and the likeliest of a few sorts of attack on the inhibitor. For each, the precursor was lowered into the layer from up to 32 starts, held with its bonds half made, and annealed. The lowest structures were climbed to saddles, or scanned along those bonds. Where the top was low, the precursor was also drawn back out by stages, to look for a higher point on its way in. DFT then converged the best path's top and its products, but didn't follow the path between them. A saddle has a negative curvature in DFT along the reacting bonds, and may have soft unstable motions besides. Where none was reached, the top is a structure that springs held, without the springs' energy, which can lie above or below the true saddle. Where the way in has a top too, the values are for the one whose free energy at 500 K is estimated to be higher, and each rate takes whichever is higher by its own method and temperature. A second learned potential also annealed some of the best structures, and its structure is used where DFT found that clearly lower. A lower pose or path, or another reaction altogether, may exist.", "states": "All of these are r²SCAN+rVV10's, unless a key names another method. An atom's number is its place in the cell, and a bonded neighbour is any atom within about 1.3 times the sum of the covalent radii, which at a saddle can be a mere contact. Energies count from the surface before the step, with any arriving gas far away. The dipole is the whole cell's, and is positive where its positive end is on top. The room above a site is the mean distance to the inhibitors' nearest heavy atom from points 1.5, 3 and 4.5 Å above it, each counted up to 6 Å. Positions are those of the precursor and the atoms that hold it, with the vacuum along +z.", "rates": "Rates are by transition-state theory, from each named method's energies on r²SCAN+rVV10's structures, with a value for each temperature. The spread is the range of the methods' logarithms. rev-vdW-DF2 and optB88-vdW are close kin, so their agreement shows little. Gases are ideal, with their translation, rigid rotation, symmetry number and spin. Vibrations from the clean face are r²SCAN+rVV10's harmonic ones for the same sort of state without the inhibitor, so they leave out any entropy that crowding takes. Estimated vibrations come from a rule of ours, which turns a gas's rigid motions into soft vibrations and is fitted to calculated ones, so their prefactors are only typical ones. On 919 calculated states, most of them outside that fit, it misses the free energy's thermal part by 12% on average (about 13-fold in a rate at 280 °C), and by far more with bulky ligands, so it's shifted to match a like calculated state where there is one. Every site is taken to cover 0.2 nm², to match the calculated one, to ignore its neighbours and to trap each molecule that strikes it while it's empty. Desorption follows from that by detailed balance. “At once” marks a constant over kT/h, about 10¹³ s⁻¹, where this theory fails and no spread is given. A reaction's rate is how fast an unreacted site is converted for good, if that were its only reaction. A product can fall back until its by-product leaves, or until a further step uses it up, which is assumed to take a second. Only the time that a site spends unreacted is counted, so a rate can exceed that step's. A reaction with no barrier, whose product lies below the bound molecule, is taken straight from the gas, with no wait as that molecule, so its rate is an upper limit. An H atom that splits off an arriving molecule on a metal is assumed not to return. The rate includes the wait for a molecule, so it can't exceed the collisions, and methods that all reach that limit may still differ on the barrier. Tunnelling, other conformers and a weakly bound molecule's free gliding are left out, so the spread isn't the whole error. These are single steps on an ideal face, and not rates of growth."}, "known_errors": ["This method's transition states missed our check against measurements: r²SCAN+rVV10 put 18 of 19, mostly of small molecules on silicon and metals, lower against the gas than experiments do, and was off by 0.38 eV on average (76% of their mean size, or 3.7 decades in a rate at 250 °C), and rev-vdW-DF2 by 0.30 eV (59%). A second check judged r²SCAN+rVV10's mean errors by pass marks that we fixed beforehand. Its measurements are mostly of small molecules, and its desorptions mostly of weakly bound ones, near 200 K. The 55 free-energy barriers to desorption from metals were 22% off, mostly too high, which passes, but is no better than guessing one value for all (rev-vdW-DF2 was 30% off, mostly too low, and misses). Without Au and Ag r²SCAN+rVV10's error is 32%, which would miss. The 31 on bare oxides and graphite were 18% off, which passes (rev-vdW-DF2 was 29% off, and misses). The 20 prefactors of desorption were 1.5 decades off, mostly too high, which only just passes, but is no better than guessing one value for all. The 16 free-energy barriers to a first reaction on metals were 26% off, mostly too low, which misses (rev-vdW-DF2 was 26% off, mostly too low, and misses). The 14 free-energy barriers to a layer's decomposition on metals were 51% off, mostly too high, which misses, and is no better than guessing one value for all (rev-vdW-DF2 was 50% off, and misses). The worst was four times too high, in a perfect layer that left its fragments no free site, and 3 more layers gave no value. The 10 chances that a precursor reacts at a collision were 4.2 decades off, too high in 8, which misses, and is no better than guessing one value for all (rev-vdW-DF2 was 4.0 decades off, too high in 8, and misses). About half of those references are our estimates from the dose that saturates a face, whereas the calculation is for its best site. The 12 chances that H₂ or CH₄ reacts at a collision with a metal were 1.6 decades off, too high in 12, which passes (rev-vdW-DF2 was 1.0 decades off, too high in 10, and passes). The 43 full layers' densities were 27% off, which misses. On metals the outcome was right for 42 of 43 molecules that react on heating, and 18 of 27 that leave whole, which misses. Another 5 of its slowest cases hadn't ended. No rate was checked for a precursor of Mo, Ru or Hf, on a native oxide, or for any precursor on a layer.", "The layer is one packing in a small periodic cell, on an ideal slab, and a missing molecule repeats in every cell. A real layer has a range of gaps, and boundaries and dirt, and can spread aside to make room. A co-reactant can also change it, as by hydrolysing a silane's remaining ligands. So these numbers don't say whether a real film grows. No barrier in a layer has been checked against a measurement.", "Forty cases on layers were searched again, from another seed and with twice the effort. In r²SCAN+rVV10, 76 bound states moved by 0.06 eV on average (5% of the binding), and three were lower by 0.2 to 0.9 eV. 126 reactions' tops moved by 0.15 eV (13% of their mean distance from the gas's level): 12 were lower by 0.2 to 1.3 eV, and 14 higher by 0.2 to 1.0. So the fastest rate at 250 °C moved over a hundredfold on 17 of 75 faces. Both searches share their potentials and their rules for sites, and can miss the same path.", "Outside the rates, energies are electronic ones, extrapolated to no smearing, with no zero-point, thermal or entropy terms and no spin–orbit coupling. They hold for this slab and coverage, and the slab's size wasn't varied for this case.", "These are calculated steps on ideal slabs, and no forecast of whether or where a film grows, even where the methods agree. A rule that we built on such steps called 22 of 50 published cases of selective deposition rightly (44%), where always saying “no selectivity” gets 25."], "on_the_layer_with_one_molecule_missing": {"the_layer_alone": {"room_above_the_roomiest_site_Å": 4.4, "work_function_eV": 3.23, "dipole_e_Å": 1.4}, "binding": {"value": {"quantity": "adsorption energy of the whole precursor, which is negative where it binds", "eV": {"r²SCAN+rVV10": -3.44, "optB88-vdW": -3.09, "rev-vdW-DF2": -3.11}, "agreement": "The slab's 3 methods with dispersion agree on the sign, and span 0.35 eV, or 10% of r²SCAN+rVV10's value."}, "held_by": "bonding of its Si to the face's Mo and bonding of its H to the face's Mo", "shortest_distances_Å": {"its H to the face's Mo": 1.79, "its Si to the face's Mo": 2.46}, "height_of_its_Si_above_the_undisturbed_layer's_highest_heavy_atom_Å": -2.9, "bader_charge_of_the_bound_molecule_e": -0.78}, "reactions": [{"sort": "scission of its Si–H bond", "equation": "SiH₃(NiPr₂) → SiH₂(NiPr₂)* + H*, where the product has changes beyond this equation (2 more H parted from the Si)", "outcome": "The learned potential found no barrier to the change of bonds, and DFT didn't test that.", "doubts": ["Some of these results are doubtful; see the notes after them."], "values": [{"quantity": "reaction energy with all the products on the surface, from the layer and the gas apart", "eV": {"r²SCAN+rVV10": -4.49, "optB88-vdW": -4.0, "rev-vdW-DF2": -4.08}, "agreement": "The slab's 3 methods with dispersion agree on the sign, and span 0.49 eV, or 11% of r²SCAN+rVV10's value."}], "states": [{"state": "the products on the surface", "energy_eV": -4.49, "lengths_Å": {"Si131–H132": 3.11, "H132–Mo69": 3.19}, "height_of_its_Si_above_the_undisturbed_layer's_highest_heavy_atom_Å": -2.9, "bonded_neighbours_Å": {"Mo69": "H133 1.91, Si131 2.45, 10 Mo at 2.67 to 3.26", "Si131": "N138 1.71, Mo69 2.45, Mo72 2.46, Mo73 2.59, Mo68 3.12", "H132": "Mo74 1.89, Mo73 2.03, Mo70 2.09"}, "bader_charges_e": {"Mo69": 0.15, "Si131": 0.61, "H132": -0.49}, "work_function_eV": 3.06, "dipole_e_Å": 1.53}], "positions_Å": {"the products on the surface": "Mo68 4.20 11.34 12.69; Mo69 3.88 8.61 12.64; Mo70 3.45 5.98 12.61; Mo71 1.94 13.51 12.58; Mo72 1.48 10.81 12.64; Mo73 1.11 8.07 12.70; Mo74 0.76 5.40 12.61; Mo87 6.55 9.18 12.59; Si131 2.45 9.44 14.45; H132 1.79 6.49 13.77; H133 5.02 9.73 13.70; H134 2.48 12.02 13.75; C135 2.12 11.75 17.48; C136 1.47 10.62 16.69; C137 0.38 9.90 17.49; N138 2.46 9.67 16.14; C139 3.35 8.99 17.09; C140 3.36 7.48 16.87; C141 4.77 9.56 17.04; H142 2.60 11.38 18.40; H143 2.87 12.25 16.88; H144 1.37 12.48 17.78; H145 0.99 11.07 15.82; H146 0.79 9.39 18.36; H147 -0.11 9.16 16.85; H148 -0.37 10.61 17.84; H149 2.94 9.18 18.09; H150 3.79 7.24 15.89; H151 2.35 7.07 16.91; H152 3.98 6.99 17.63; H153 4.76 10.64 17.20; H154 5.40 9.10 17.80; H155 5.21 9.37 16.06"}, "notes_on_the_results": {"doubts": ["Bonds that the equation doesn't show have changed in the products on the surface (Si131–H133 and Si131–H134 parted), and its energy includes that."]}}, {"sort": "the reaction of a pose as DFT relaxed it", "equation": "SiH₃(NiPr₂) → its products* (Si–H parted)", "outcome": "A pose that the learned potential had reached from the gas, with springs keeping the precursor whole, reacted as DFT relaxed it. No barrier before that pose was searched for.", "values": [{"quantity": "reaction energy with all the products on the surface, from the layer and the gas apart", "eV": {"r²SCAN+rVV10": -3.85, "optB88-vdW": -3.46, "rev-vdW-DF2": -3.5}, "agreement": "The slab's 3 methods with dispersion agree on the sign, and span 0.39 eV, or 10% of r²SCAN+rVV10's value."}], "states": [{"state": "the products on the surface", "energy_eV": -3.85, "height_of_its_Si_above_the_undisturbed_layer's_highest_heavy_atom_Å": -2.9, "bonded_neighbours_Å": {"Si131": "H133 1.67, H132 1.80, N138 1.71, Mo69 2.51, Mo72 2.51, Mo68 2.52"}, "bader_charges_e": {"Si131": 1.41}, "work_function_eV": 3.08, "dipole_e_Å": 1.52}]}], "not_searched": ["No further reaction was searched, since in the learned potential the precursor reacts freely with the face itself."], "note_on_the_rates": "The bound precursor hardly leaves at these temperatures, so its metal is taken up however slowly it then reacts.", "rates": {"celsius": [150, 250, 350], "gas_pressure_Pa": 10, "log10_collisions_with_a_site_per_second": [4.3, 4.3, 4.3], "the_whole_molecule": {"vibrations": "estimated", "entropy_of_adsorption_J_per_mol_K_at_250_C_and_1_bar": -204, "desorption": {"log10_prefactor_per_second_at_250_C": 18.7, "arrhenius_activation_energy_eV_at_250_C": {"r²SCAN+rVV10": 3.46, "rev-vdW-DF2": 3.13, "optB88-vdW": 3.11}, "log10_rate_constant_per_second": {"r²SCAN+rVV10": [-22.6, -14.6, -9.3], "rev-vdW-DF2": [-18.6, -11.5, -6.6], "optB88-vdW": [-18.4, -11.3, -6.5], "spread": [4.2, 3.3, 2.8]}}, "log10_share_of_sites_taken_if_it_did_not_react": {"r²SCAN+rVV10": [0.0, 0.0, 0.0], "rev-vdW-DF2": [0.0, 0.0, 0.0], "optB88-vdW": [0.0, 0.0, 0.0], "spread": [0.0, 0.0, 0.0]}}, "reactions": [{"equation": "SiH₃(NiPr₂) → SiH₂(NiPr₂)* + H*, where the product has changes beyond this equation (2 more H parted from the Si)", "note": "No barrier was found on the path to its product, so its rate is an upper limit.", "vibrations": "from the clean face and estimated", "log10_chance_that_a_colliding_molecule_reacts_before_it_leaves": {"r²SCAN+rVV10": [0.0, 0.0, 0.0], "rev-vdW-DF2": [0.0, 0.0, 0.0], "optB88-vdW": [0.0, 0.0, 0.0], "spread": [0.0, 0.0, 0.0]}, "log10_rate_per_site_per_second_if_it_were_the_only_reaction": {"r²SCAN+rVV10": [4.3, 4.3, 4.3], "rev-vdW-DF2": [4.3, 4.3, 4.3], "optB88-vdW": [4.3, 4.3, 4.3], "spread": [0.0, 0.0, 0.0]}}, {"equation": "SiH₃(NiPr₂) → its products* (Si–H parted)", "note": "No barrier was found on the path to its product, so its rate is an upper limit.", "vibrations": "estimated", "log10_rate_per_site_per_second_if_it_were_the_only_reaction": {"r²SCAN+rVV10": [4.3, 4.3, 4.3], "rev-vdW-DF2": [4.3, 4.3, 4.3], "optB88-vdW": [4.3, 4.3, 4.3], "spread": [0.0, 0.0, 0.0]}}]}}, "run_times": ["annealing of the layer with the learned potential PET-MAD and D3(BJ), 2 runs (130 to 151 atoms): 316 to 1,218 s each on 16 vCPUs (AMD EPYC, Intel Xeon).", "search for the precursor's poses on the layer with the learned potential PET-MAD and D3(BJ), 2 runs (155 to 176 atoms): 684 to 1,229 s each on 16 vCPUs (AMD EPYC, Intel Xeon).", "search for the precursor's reaction in the layer with the learned potential PET-MAD and D3(BJ), 2 runs (155 to 176 atoms): 2,273 to 2,284 s each on 16 vCPUs (AMD EPYC, Intel Xeon).", "r²SCAN+rVV10 relaxation of a molecule in the DFT code, with the learned potential PET-MAD choosing the steps (25 atoms): 90 s on 8 vCPUs (Intel Xeon).", "r²SCAN+rVV10 single point of a molecule in the DFT code, with a search for lower electronic states (25 atoms): 66 s on 8 vCPUs (Intel Xeon).", "r²SCAN+rVV10 relaxation, with the learned potential PET-MAD choosing the steps, 9 runs (130 to 176 atoms): 84 to 399 s each on 16 vCPUs (AMD EPYC, Intel Xeon).", "anneals by molecular dynamics, and relaxations with a learned potential, and not DFT, 2 runs (155 to 176 atoms): 59 to 84 s each on one shared H100.", "r²SCAN+rVV10 single point, with a search for lower electronic states, 7 runs (130 to 176 atoms): 845 to 1,287 s each on 16 vCPUs (AMD EPYC, Intel Xeon).", "rev-vdW-DF2 single point, with a search for lower electronic states, 7 runs (130 to 176 atoms): 413 to 1,585 s each on 16 vCPUs (AMD EPYC, Intel Xeon).", "optB88-vdW single point, with a search for lower electronic states, 7 runs (130 to 176 atoms): 487 to 1,634 s each on 16 vCPUs (AMD EPYC, Intel Xeon).", "rev-vdW-DF2 single point of a molecule in the DFT code, with a search for lower electronic states (25 atoms): 94 s on 8 vCPUs (Intel Xeon).", "optB88-vdW single point of a molecule in the DFT code, with a search for lower electronic states (25 atoms): 88 s on 8 vCPUs (Intel Xeon)."]}